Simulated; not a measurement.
{"formula": "Ta2WCr", "space_group": "P4/mmm", "property": "magnetic ground state among collinear orders", "method": {"name": "r²SCAN", "program": "dft", "known_error": "On metals of V to Ni other than oxides and halides in our tests, it told rightly whether a magnet has a net moment or is an antiferromagnet in 82 of 96, made strong magnets' net moments 14% too large on average, and gave moments to 13 of 22 that have no magnetic order. Its competing phases and elements may have used any of our builds. Put on one zero, their energies agreed within 0.13 meV per atom in nine of ten, but about one magnetic run in fifty ended in another state."}, "notes": ["The moments are spins alone, and a site's is that within a sphere whose radius is about 0.4 of its atom's shortest bond.", "The values with spin–orbit coupling rest on a further run, with no atom moved and the spins started along c. All the others leave it out.", "r²SCAN puts the magnetic metals Cr, Fe and Co too low in energy beside many of their compounds, so one that has been made can seem unstable, most of all where that element is among its competing phases.", "Plain r²SCAN's moments in the antiferromagnetic metals that we tested were about right where the measured ones are large, but 1 to 2 μB too high where those are about 2 μB or less. Plain r²SCAN also gives moments, small or large, to many metals that have no magnetic order."], "caution": "Some of these results are doubtful; see the notes after them.", "structure": {"cell": {"a": 3.168, "c": 6.326}, "sites": [["Ta", "2g", 0, 0, 0.2582], ["W", "1c", 0.5, 0.5, 0], ["Cr", "1d", 0.5, 0.5, 0.5]], "relaxed_in": "r²SCAN", "starting_structure": "a calculated one from the Alexandria database"}, "values": {"magnetic_order": "antiferromagnetic", "kind_of_order_is_decided_in_this_method": true, "net_moment_μB_per_formula_unit": 0.0, "site_moments_μB": {"Ta": [0.14, -0.14], "Cr": [0.97, -0.97]}, "with_spin_orbit": {"sizes_of_spin_moments_μB": {"Cr": 1.03}}, "without_it_on_the_same_k_points": {"sizes_of_spin_moments_μB": {"Cr": 1.02}}, "list_of_orders": [{"order": "the ground state's order (spins opposed in none of the Cr–Cr pairs at 3.16 Å and 1/3 at 6.33 Å)", "energy_meV_per_magnetic_atom": -4.8}, {"order": "parallel spins", "energy_meV_per_magnetic_atom": 0}, {"order": "spins opposed in half of the Cr–Cr pairs at 3.16 Å and none at 6.33 Å (0.8 μB on Cr)", "energy_meV_per_magnetic_atom": 5.2}, {"order": "spins opposed in half of the Cr–Cr pairs at 3.16 Å and 1/6 at 6.33 Å (0.7 μB on Cr)", "energy_meV_per_magnetic_atom": 10.3}]}, "ground_state": {"method": "r²SCAN", "program": "dft", "energy_above_hull_meV_per_atom": 77}, "notes_on_the_results": {"notes": ["By their coarse meshes of k-points, the list's energies can be several meV off.", "Spins are parallel out to 4.48 Å, and opposed in 1/3 of the Cr–Cr pairs at 6.33 Å and in half at 7.08 Å. The spins form alternating (001) layers, 6.3 Å apart.", "This is the lowest state found from 13 collinear starts. The list's distances and energies, per Cr, are from rougher runs with fewer k-points, on the structure relaxed from parallel spins. With the two compared states relaxed and with the full k-points, this state lies 10.3 meV per Cr below parallel spins. The list leaves out further states, from +14.2 up."]}}